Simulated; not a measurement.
{"formula": "LaAu2GaSn", "space_group": "P4/nmm", "property": "band gap", "method": {"name": "HSE06, without phonons or spin–orbit coupling", "program": "dft", "known_error": "In our tests HSE06 closed several narrow gaps, of up to 0.3 eV, and an optical one of 0.75 eV. A zero can also be false where the real crystal has a lower symmetry."}, "structure": {"origin_choice": 2, "cell": {"a": 4.577, "c": 10.758}, "sites": [["La", "2c", 0.25, 0.25, 0.2587], ["Au", "2a", 0.75, 0.25, 0], ["Au", "2c", 0.25, 0.25, 0.6117], ["Ga", "2b", 0.75, 0.25, 0.5], ["Sn", "2c", 0.25, 0.25, 0.8588]], "relaxed_in": "r²SCAN", "starting_structure": "a calculated one from the Open Quantum Materials Database"}, "values": {"band_gap_eV": 0.0, "band_gap_with_spin_orbit_eV": null}, "ground_state": {"method": "r²SCAN", "program": "dft", "energy_above_hull_meV_per_atom": 0, "band_gap_eV": 0.0, "band_gap_with_spin_orbit_eV": 0.0, "magnetic_order": "none"}, "notes_on_the_results": {"notes": ["HSE06 with spin–orbit coupling wasn't run, since so plain a metal would have no gap with it either."]}, "run_times": {"this_property": ["HSE06 single point with band energies (10 atoms, 72 k-points, bands at 7 k-points): 30 s on 16 vCPUs (AMD EPYC)."]}}